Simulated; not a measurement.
{"formula": "Li2MgPd2ZnGa2", "space_group": "P-4m2", "property": "electric field gradients and quadrupole couplings", "method": {"name": "r²SCAN", "program": "our DFT code", "known_error": "In our tests on 74 crystals, 83 quadrupole couplings of various elements lay typically 10% from the measured ones, and within 25% four times in five, though small ones can be far off."}, "notes": ["The gradients are for atoms at rest. Vzz is the tensor's principal value of largest size. A coupling is the size of eQVzz/h, for the isotope's tabulated quadrupole moment Q (Stone, IAEA, INDC(NDS)-0833, 2021). A site's number counts its element's sites in the structure's order.", "The gradient at Pd is what is left of large parts that cancel. In our repeats of gradients over 0.3 × 10²¹ V/m² that passed our other checks, our DFT code's and VASP's sizes differed by over a quarter at 3 of 36 sites of Pd and 12 of 55 of Pt."], "caution": "Some of these results are doubtful; see the notes after them.", "structure": {"cell": {"a": 4.322, "c": 6.184}, "sites": [["Li", "2g", 0, 0.5, 0.2658], ["Mg", "1a", 0, 0, 0], ["Pd", "2g", 0, 0.5, 0.7418], ["Zn", "1c", 0.5, 0.5, 0.5], ["Ga", "1b", 0.5, 0.5, 0], ["Ga", "1d", 0, 0, 0.5]], "relaxed_in": "r²SCAN", "starting_structure": "a calculated one from the Open Quantum Materials Database"}, "values": {"sites": {"Li": {"Vzz_1e21_V_per_m2": -0.03}, "Mg": {"Vzz_1e21_V_per_m2": -0.17, "asymmetry": 0.0, "isotope": "25Mg", "quadrupole_coupling_size_MHz": 0.804, "highest_NQR_line_MHz": 0.241}, "Pd": {"Vzz_1e21_V_per_m2": -0.64, "asymmetry": 0.87, "isotope": "105Pd", "quadrupole_coupling_size_MHz": 10.2, "highest_NQR_line_MHz": 2.76}, "Zn": {"Vzz_1e21_V_per_m2": 0.67, "asymmetry": 0.0, "isotope": "67Zn", "quadrupole_coupling_size_MHz": 1.99, "highest_NQR_line_MHz": 0.596}, "Ga1": {"Vzz_1e21_V_per_m2": 1.9, "asymmetry": 0.0, "Vzz_axis": "along c", "isotope": "69Ga", "quadrupole_coupling_size_MHz": 7.85, "highest_NQR_line_MHz": 3.92}, "Ga2": {"Vzz_1e21_V_per_m2": -1.92, "asymmetry": 0.0, "Vzz_axis": "along c", "isotope": "69Ga", "quadrupole_coupling_size_MHz": 7.94, "highest_NQR_line_MHz": 3.97}}}, "ground_state": {"method": "r²SCAN", "program": "our DFT code", "energy_above_hull_meV_per_atom": 7, "magnetic_order": "none"}, "notes_on_the_results": {"notes": ["By Löwdin's projections, Ga1's p orbital along the axis of Vzz holds 0.96 electrons, and the two across it 1.01 each on average; Ga2's p orbital along the axis of Vzz holds 1.03 electrons, and the two across it 0.98 each on average. These counts move charge from anions to cations, so they compare only between sites with like neighbours, and to about 0.03 electron. In our tests an imbalance of under 0.2 electron followed the gradient poorly.", "At Li, Mg, Pd and Zn, a coarser mesh of k-points may change the gradient by up to a quarter, or by 0.04 × 10²¹ V/m² where it is small.", "At Li the asymmetry comes out as 0.38, and 7Li's coupling and highest NQR line as 0.03 and 0.015 MHz. Only Vzz is given as a value, and it shows only that the gradient is near zero, since in a metal so small a one may be mostly the k-mesh's noise.", "Where the asymmetry is near 1, Vzz's sign and axis say little."]}, "run_times": {"this_property": ["Our DFT code, r²SCAN single point with electric field gradients (8 atoms, 3,528 k-points): 25 s on 16 vCPUs (Intel Xeon).", "Our DFT code, r²SCAN single point with electric field gradients (8 atoms, 1,694 k-points): 35 s on 4 vCPUs (Intel Xeon).", "Our DFT code, r²SCAN single point (8 atoms, 720 k-points): 29 s on 4 vCPUs (Intel Xeon).", "Together these used 11 vCPU-minutes."]}}